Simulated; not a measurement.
{"formula": "Zn2RhF8", "space_group": "C2/m", "property": "band gap and magnetic moments under pressure", "method": {"name": "r²SCAN, from cells of slightly less and more volume with the shape and atoms relaxed, at 0 K", "program": "dft", "known_error": "In our tests of r²SCAN on nine mostly stiff crystals without moments, the gap's dE/d ln V was on average 1.0 eV from the measured one and its dE/dP 7 meV per GPa, though a soft crystal's error per GPa can be many times that, and those tests say nothing of a magnet's slopes."}, "notes": ["The remaining notes are on the crystal's structure and ground state.", "r²SCAN can choose the wrong magnetic order, or give one to a crystal that really has none."], "caution": "The crystal's structure or ground state is in some doubt; see the notes after the results.", "structure": {"cell": {"a": 9.241, "b": 6.808, "c": 4.186, "beta": 91.65}, "sites": [["Zn", "4i", 0.3786, 0, 0.2384], ["Rh", "2a", 0, 0, 0], ["F", "4i", 0.1723, 0, 0.281], ["F", "4i", 0.4051, 0, 0.7411], ["F", "8j", 0.0998, 0.2, 0.7765]], "relaxed_in": "r²SCAN", "starting_structure": "a calculated one from the Alexandria database"}, "values": {"gap_slope_with_pressure_meV_per_GPa": -15.1, "gap_slope_with_log_volume_eV": 1.16, "least_direct_gap_slope_with_log_volume_eV": 1.16, "log_moment_slope_with_log_volume": 0.09, "hydrostatic_bulk_modulus_GPa": 77.1}, "ground_state": {"method": "r²SCAN", "program": "dft", "energy_above_hull_meV_per_atom": 55, "band_gap_eV": 0.41, "magnetic_order": "ferromagnetic", "kind_of_order_is_decided_in_this_method": false}, "notes_on_the_results": {"notes": ["With 2% less and more volume (steps of 0.02 in ln V), and the shape and atoms relaxed, in the same magnetic order, the pressure changes by +1.63 and −1.45 GPa, which is a bulk modulus of 77.1 GPa. Each 1% of volume changes a by 0.33%, b by 0.30% and c by 0.37%, and the angles too.", "The r²SCAN gap changes by −24 meV when squeezed and by +23 meV when stretched, so dE/d ln V is 1.16 eV and dE/dP is −15.1 meV per GPa.", "The gap stays direct, so the least direct gap has nearly the same slope.", "The integral of the spin density's size, which is 0.10 μB per atom, changes by −0.19% when squeezed and by +0.18% when stretched, so d ln m/d ln V is 0.09. The net moment doesn't change.", "The remaining notes are on the crystal's structure and ground state.", "The magnetic order is undecided, since the lowest states are too close to rank with confidence.", "The gap depends on the order: in r²SCAN and on the same k-points, another state, with opposed spins and no net moment, has a gap that is 0.06 eV wider.", "Without a U, the gap in r²SCAN of a compound with moments on an open d shell can be several times too narrow.", "The ground state leaves out spin–orbit coupling, which is strong on Rh, and can change or remove the moments, and with them the order and any gap."]}, "run_times": {"this_property": ["r²SCAN relaxation in a fixed cell, 11 runs (22 atoms, 162 k-points, spin-polarised): from 31 s (1 step) to 2.1 min (5 steps) on 16 vCPUs (AMD EPYC), summing to 14 min.", "r²SCAN single point, 3 runs (11 atoms, 315 k-points, spin-polarised): 14 to 15 s each on 16 vCPUs (AMD EPYC), summing to 43 s.", "r²SCAN single point with band energies, 3 runs (11 atoms, 315 k-points, spin-polarised): from 20 s (bands at 126 k-points) to 25 s (bands at 127 k-points) on 16 vCPUs (AMD EPYC), summing to 65 s.", "Together these used 4.1 vCPU-hours."]}}